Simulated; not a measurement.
{"formula": "Li4Sr3As4", "space_group": "Immm", "property": "relaxed structure and formation energy", "method": {"name": "r²SCAN", "program": "dft", "known_error": "On compounds other than oxides and halides in our tests, it missed measured formation enthalpies by 0.06 eV per atom and volumes by 1.6% on average. Its competing phases and elements may have used any of our builds. Put on one zero, their energies agreed within 0.13 meV per atom in nine of ten, but about one magnetic run in fifty ended in another state."}, "notes": ["A learned potential took the relaxation's first steps, and DFT finished it. No distortion of lower symmetry was looked for, except any that an order of spins or orbitals brings, so the crystal may be unstable against one.", "The hull is built from a list of measured and predicted phases of these elements, in the same method. Most of those were relaxed by a learned potential and then loosely by DFT, which in a few left the potential's cell as it was.", "A label such as Sr1 counts that element's sites, in the structure's order.", "The formation energy is relative to bcc Li, fcc Sr (ferromagnetic in r²SCAN, unlike the real metal; the moments lower that metal by about 8 meV per Sr atom) and black As (not its usual form).", "Our list of phases has no other structure of this formula, so none was compared."], "caution": "Some of these results are doubtful; see the notes after them.", "structure": {"cell": {"a": 4.521, "b": 7.03, "c": 14.983}, "sites": [["Li", "8l", 0, 0.3051, 0.3231], ["Sr", "2a", 0, 0, 0], ["Sr", "4j", 0.5, 0, 0.37], ["As", "4h", 0, 0.1782, 0.5], ["As", "4i", 0, 0, 0.2124]], "relaxed_in": "r²SCAN", "before_relaxation": {"source": "a calculated one, made by putting other elements into a structure from the Materials Project or the Crystallography Open Database and relaxing it with the learned potential PET-OMat", "space_group": "Immm", "cell": {"a": 4.526, "b": 7.096, "c": 15.002}, "sites": [["Li", "8l", 0, 0.3061, 0.3235], ["Sr", "2a", 0, 0, 0], ["Sr", "4j", 0.5, 0, 0.371], ["As", "4h", 0, 0.1801, 0.5], ["As", "4i", 0, 0, 0.213]]}}, "values": {"formation_energy_eV_per_atom": -1.126, "energy_above_hull_meV_per_atom": 0, "cohesive_energy_eV_per_atom": 3.23, "band_gap_eV": 0.0, "states_at_fermi_level_per_eV_per_atom": 0.017, "unenhanced_sommerfeld_coefficient_mJ_per_K2_per_mol_of_atoms": 0.04, "density_g_per_cm3": 4.12, "volume_Å3_per_atom": 21.64, "magnetic_order": "none", "dimensions_of_bonding": 3, "is_polar": false, "nearest_neighbours_Å": {"As–As": 2.5, "Li–As": 2.7, "Sr–As": 3.18, "Li–Sr": 3.19}, "neighbours": {"Li": "4 As (2 at 2.70, 1 at 2.71 and 1 at 2.80 Å), 1 Li at 2.74 Å and 3 Sr (2 at 3.19 and 1 at 3.20 Å) [LiAs₄ tetrahedron, angles 106 to 114°]", "Sr1": "6 As (2 at 3.18 and 4 at 3.20 Å), 8 Li at 3.74 Å and 4 Sr at 4.02 Å [SrAs₆ octahedron]", "Sr2": "6 Li (4 at 3.19 and 2 at 3.20 Å), 6 As (4 at 3.24 and 2 at 3.27 Å) and 3 Sr (1 at 3.90 and 2 at 4.02 Å) [2 more As at 3.73 Å]", "As1": "1 As at 2.50 Å, 2 Li at 2.80 Å and 6 Sr (2 at 3.20 and 4 at 3.24 Å)", "As2": "6 Li (4 at 2.70 and 2 at 2.71 Å) and 3 Sr (1 at 3.18 and 2 at 3.27 Å)"}, "lowest_mixture_of_other_formulas": [{"formula": "LiSrAs", "space_group": "P6_3/mmc", "share_of_atoms": 0.545, "formation_energy_eV_per_atom": -1.21, "structure_is_by_analogy": true}, {"formula": "Li2SrAs2", "space_group": "I4/mmm", "share_of_atoms": 0.455, "formation_energy_eV_per_atom": -0.996, "structure_is_from": "Alexandria"}], "energy_above_that_mixture_meV_per_atom": -13}, "notes_on_the_results": {"notes": ["The states at the Fermi level are averaged over about 0.1 eV. The mesh of k-points doesn't resolve so few, so they and the Sommerfeld coefficient are only rough.", "Through its 4 As, Li shares edges with 3 Li and 5 Sr, and corners with 10 Li (Li–As–Li 105 to 157°) and 5 Sr. Through its 6 As, Sr1 shares edges with 8 Li and 6 Sr, and corners with 4 Li and 12 Sr (Sr–As–Sr 136 to 140°). Through its 6 As, Sr2 shares faces with 3 Sr, edges with 6 Li and 4 Sr, and corners with 8 Li and 6 Sr (Sr–As–Sr 136 to 140°).", "The LiSrAs in the mixture lies 3 meV per atom below a measured form, which is in space group Pnma (COD 4335613).", "The relaxed crystal is itself among the listed phases, one built by analogy with a form of Li₄Ba₃As₄.", "No moments survive from a start with parallel spins.", "Any gap is under 0.05 eV, as the valence and conduction bands touch or nearly do. They are at most 0.03 eV apart.", "Its bands, in r²SCAN, touch or overlap only slightly, and that functional can close a real gap."]}, "run_times": {"relaxation_and_ground_state": ["The learned potential PET-MAD, first guess at the structure, which DFT may not use (11 atoms): 21 s on 4 vCPUs (Intel Xeon).", "r²SCAN single point, 3 runs (11 atoms): from 10 s (135 k-points, light settings) to 24 s (48 k-points, spin-polarised) on 4 vCPUs (Intel Xeon), summing to 49 s.", "r²SCAN single point (11 atoms, 432 k-points): 12 s on 16 vCPUs (Intel Xeon).", "r²SCAN relaxation (11 atoms, 160 k-points, 4 steps): 6 s on 16 vCPUs (Intel Xeon).", "r²SCAN single point with band energies, 2 runs (11 atoms, 192 k-points): 7 s (bands at 176 k-points) and 8 s (bands at 520 k-points) on 16 vCPUs (AMD EPYC).", "r²SCAN single point with band energies (11 atoms, 192 k-points, bands at 12 k-points): 27 s on 4 vCPUs (Intel Xeon).", "Together these used 15 vCPU-minutes."]}}